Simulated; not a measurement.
{"subject": "A step of wet etching: the Si–C bond of Si(OSiH₃)(OH)₂–CH₃, attacked in water by water, helped by ethylenediamine, with 3 further water molecules", "context": "The cluster is a free molecule that stands for one site of a low-k organosilicate, with no lattice to hold it. The etchant is met in amine etchants and strippers. Clusters and etchants are crossed systematically, so this needn't be a workable etch, and one step's rate isn't a film's etch rate.", "cluster_smiles": "O[Si:1](O)(O[SiH3])[CH3:2]", "etchant_smiles": "[OH2:3].NCCN", "numbered_atoms": "1 is the centre, 2 leaves it, and 3 or an atom like it attacks. Protons on N, O, S and halogens are free to move, so the names are of the starting forms.", "total_charge": 0, "method": {"search": "A learned potential (OrbMol-v2), with a correction for the solvent that we fitted to DFT, searched at random for the complexes, intermediates and saddles, with protons passing directly or by way of the other molecules. It kept only paths on which the named etchant breaks the named bond, though a water may bind the centre too, and which leave the cluster's other bonds whole. So an attack by another of the molecules, on another bond or on a capping group may be faster. Most of that search ran on a quicker network that we taught to copy the potential, which then refined the lowest. All structures are closed shells, so no path by way of radicals, or of the solid's own electrons and holes, was searched.", "structures_and_vibrations": "B3LYP-D4 in PySCF, in a C-PCM continuum of water with SMD's radii (but at least 2 Å for metals), then converged the lowest candidates, followed each saddle downhill to both its ends by relaxations in short steps, and gave the vibrations, by differences of its forces. Its basis is def2-SVP on H to F, and def2-TZVP on heavier atoms without the main groups' f functions, with diffuse functions on N, chalcogens and halogens. Every structure, vibration and energy here is from DFT or beyond. ", "energies": "Final energies are single points by PySCF, in the def2-TZVPD basis with density fitting, in SMD's continuum of water at 25 °C, with SMD18's radii for Br and I and at least 2 Å for each metal. Elements past Kr have def2's scalar-relativistic core potentials, and there is no other relativity, no spin–orbit coupling and no counterpoise correction. The second continuum is C-PCM, with 1.2 times the van der Waals radii (1.32 Å for H, and at least 2.4 Å for metals) and no surface tensions. The values in a vacuum are on the same structures. There most ions with two or more negative charges don't bind their last electrons, which only the basis holds in. CCSD(T) is a composite estimate of its basis limit in a vacuum, with ωB97M-V's solvation energy added: Hartree–Fock in quadruple zeta, MP2's correlation extrapolated from triple and quadruple zeta (both by PySCF), and Psi4's DLPNO-CCSD(T) less its local MP2 in triple zeta, with its normal cut-offs, but for a tight one on pairs and looser ones on triples. The bases are jun-cc-pV(n+d)Z for H, B to F and Al to Cl, cc-pwCVnZ for the d block, and aug-cc-pwCVnZ less its highest diffuse shell for the heavier p block, with core potentials from Cu on. The d block's outer cores and the heavier p block's d shells are correlated, and other cores are frozen. On 14 small reactions of ours, the local approximation was 0.014 eV (0.6% of their mean size) from canonical CCSD(T) on average, and at most 0.04 eV (3%), and bound every complex a little too weakly.", "charges_and_bond_orders": "Charges, Wiberg's bond orders (both in intrinsic atomic orbitals) and frontier levels are ωB97M-V's in SMD. Atoms are numbered by their lines in that point's own structure, and angles are in degrees.", "free_energies": "A free energy adds to each method's energy the zero-point and thermal terms of a rigid rotor and harmonic oscillator, with Grimme's free-rotor entropy for soft modes, at 1 mol/L. Each state is the lowest arrangement that was found for it, with no symmetry number or entropy of conformers, so values are for one bond. Changes of conformer and of hydrogen bonds, the moves of protons away from an intermediate's centre or within the reactants' and products' complexes, and a metal's uptake of water are all taken to be fast.", "barriers_and_rates": "The barrier is the largest rise in free energy along the path, from the separate reactants, their complex, or any intermediate that is reached before that rise's top. B3LYP-D4, with estimated thermal terms, judges which minima off the path are so reached. But where such a minimum seemed deep enough to raise the barrier, and its way in lay within about 30 kJ/mol of that top, ωB97M-V at 25 °C settles it for all methods. Every method's barrier is along the path that is lowest by ωB97M-V, which needn't be its own lowest. Rates are Eyring's, with no tunnelling or recrossing. The continuum is that of pure water at 25 °C at every temperature, which is a rough stand-in for a hot or concentrated bath, and its own entropy is counted in the energy. Bringing molecules together costs a gas's entropy here, so a barrier from the separate reactants probably grows too fast with temperature, by roughly 15 kJ/mol in 100 K, and these rates give no reliable activation energy."}, "known_errors": "These calculations missed their check against measurements, in every method. On 31 measured rates of molecules in water, ωB97M-V's barriers are 13 kJ/mol (17%) off on average, which is over a hundredfold in rate. It orders 49 of 53 clearly different pairs of molecules' rates rightly, but its differences are about as far off as the measured ones are large. Against 19 etch rates of Si, Ge and their compounds, each taken as one site's barrier, it's 27 kJ/mol (30%) off, and orders only 16 of 21 clear pairs rightly, so it doesn't predict selectivities. Its 22 activation energies are 30 kJ/mol (51%) too low on average. No molecule tested an oxidation, fluoride's attack on Si, or any bond of Si or Ge but Si–O, and nothing tested HfO₂, ZrO₂, a low-k film or any III–V compound but AlN. Water's own path also runs in such a bath, so a barrier above water's doesn't mean that this etchant slows the step. In our own tests, three new searches in place of the one, with an earlier and less thorough way of following them up, moved 102 barriers by 4 kJ/mol (6%) on average, 13 of them by over 10, and by at most 26. Converging and vibrating the structures again in a triple-zeta basis on every atom moved 21 smaller cases' barriers by 1.2 kJ/mol (1.4%) on average, and by at most 4. The forces leave out the grid's response. Adding it, on a finer grid, moved 34 structures' free energies by 0.3 kJ/mol on average (0.4% of a typical barrier), and by at most 3.", "separate_reactants": {"about": "The zero of every level is the cluster alone at 1 mol/L, and the etchant together with its waters at 1 mol/L, each in the continuum.", "cluster": {"centre": "Si2", "centre's_charge": 1.86, "centre's_neighbours": [{"atoms": "Si2–C1", "group": "CH₃, which leaves", "length_ang": 1.839, "bond_order": 0.8, "charge": -0.94}, {"atoms": "Si2–O3", "group": "OH", "length_ang": 1.648, "bond_order": 0.75, "charge": -0.91, "hydrogen_bonds_accepted": 0, "angle_from_the_leaving_atom": 107}, {"atoms": "Si2–O4", "group": "OH", "length_ang": 1.653, "bond_order": 0.74, "charge": -0.92, "hydrogen_bonds_accepted": 0, "angle_from_the_leaving_atom": 114}, {"atoms": "Si2–O5", "group": "O(Si)", "length_ang": 1.635, "bond_order": 0.72, "charge": -1.02, "hydrogen_bonds_accepted": 0, "angle_from_the_leaving_atom": 112}], "highest_filled_eV": -10.98, "lowest_empty_eV": 0.73}, "etchant_with_its_waters": {"molecules": "C₂H₈N₂ + 4 H₂O", "highest_filled_eV": -9.673}}, "mechanism": "associative: the centre takes a new group, and the bond breaks afterwards", "lowest_path_found": [{"point": "the reactants' complex", "molecules": "Si₂CH₇O₃⁻ + C₂H₉N₂⁺ + 4 H₂O", "free_energy_at_25_C_kJ_per_mol": {"ωB97M-V": 6.2, "PBE0-D3(BJ)": -2.7, "r²SCAN-D4": -3.3, "LC-ωPBE-D3(BJ)": 2.5, "ωB97M-V in C-PCM": 7.7}, "energy_without_thermal_terms_by_ωB97M-V_kJ_per_mol": -59.9, "centre": "Si2", "centre's_charge": 1.78, "centre's_neighbours": [{"atoms": "Si2–C6", "group": "CH₃, which leaves", "length_ang": 1.857, "bond_order": 0.77, "charge": -0.94}, {"atoms": "Si2–O1", "group": "O", "length_ang": 1.607, "bond_order": 0.89, "charge": -1.04, "hydrogen_bonds_accepted": 3, "angle_from_the_leaving_atom": 114}, {"atoms": "Si2–O3", "group": "OH", "length_ang": 1.655, "bond_order": 0.75, "charge": -0.97, "hydrogen_bonds_accepted": 0, "angle_from_the_leaving_atom": 109}, {"atoms": "Si2–O4", "group": "O(Si)", "length_ang": 1.672, "bond_order": 0.66, "charge": -1.02, "hydrogen_bonds_accepted": 0, "angle_from_the_leaving_atom": 106}]}, {"point": "saddle 1", "what": "Between the two ends of its descents, Si2–O7 forms and H24 moves from O7 to N11.", "unstable_mode_per_cm": "669i", "that_mode_mostly_changes": ["N11–H24", "O7–H24"], "free_energy_at_25_C_kJ_per_mol": {"ωB97M-V": 61.9, "PBE0-D3(BJ)": 60.7, "LC-ωPBE-D3(BJ)": 61.6, "ωB97M-V in C-PCM": 64.2}, "energy_without_thermal_terms_by_ωB97M-V_kJ_per_mol": -0.6, "centre": "Si2", "centre's_charge": 1.77, "centre's_neighbours": [{"atoms": "Si2–C6", "group": "CH₃, which leaves", "length_ang": 1.868, "bond_order": 0.78, "charge": -0.92}, {"atoms": "Si2–O1", "group": "OH", "length_ang": 1.692, "bond_order": 0.68, "charge": -0.88, "hydrogen_bonds_accepted": 1, "angle_from_the_leaving_atom": 119}, {"atoms": "Si2–O3", "group": "OH", "length_ang": 1.675, "bond_order": 0.72, "charge": -0.9, "hydrogen_bonds_accepted": 0, "angle_from_the_leaving_atom": 121}, {"atoms": "Si2–O4", "group": "O(Si)", "length_ang": 1.733, "bond_order": 0.57, "charge": -1.02, "hydrogen_bonds_accepted": 1, "angle_from_the_leaving_atom": 97}, {"atoms": "Si2–O7", "group": "OH₂", "length_ang": 2.066, "bond_order": 0.34, "charge": -0.8, "hydrogen_bonds_accepted": 0, "angle_from_the_leaving_atom": 86}], "other_changing_bonds": [{"atoms": "O7–H24", "length_ang": 1.173, "bond_order": 0.47}, {"atoms": "N11–H24", "length_ang": 1.34, "bond_order": 0.39}]}, {"point": "intermediate 1", "what": "an adduct", "molecules": "Si₂CH₉O₄⁻ + C₂H₉N₂⁺ + 3 H₂O", "free_energy_at_25_C_kJ_per_mol": {"ωB97M-V": 48.2, "PBE0-D3(BJ)": 48.9, "r²SCAN-D4": 44.1, "LC-ωPBE-D3(BJ)": 48.9, "ωB97M-V in C-PCM": 50.6}, "energy_without_thermal_terms_by_ωB97M-V_kJ_per_mol": -25.2, "centre": "Si2", "centre's_charge": 1.76, "centre's_neighbours": [{"atoms": "Si2–C6", "group": "CH₃, which leaves", "length_ang": 1.883, "bond_order": 0.76, "charge": -0.92}, {"atoms": "Si2–O1", "group": "OH", "length_ang": 1.784, "bond_order": 0.54, "charge": -0.9, "hydrogen_bonds_accepted": 1, "angle_from_the_leaving_atom": 96}, {"atoms": "Si2–O3", "group": "OH", "length_ang": 1.693, "bond_order": 0.7, "charge": -0.92, "hydrogen_bonds_accepted": 0, "angle_from_the_leaving_atom": 122}, {"atoms": "Si2–O4", "group": "O(Si)", "length_ang": 1.862, "bond_order": 0.46, "charge": -1.02, "hydrogen_bonds_accepted": 1, "angle_from_the_leaving_atom": 93}, {"atoms": "Si2–O12", "group": "OH", "length_ang": 1.71, "bond_order": 0.65, "charge": -0.89, "hydrogen_bonds_accepted": 1, "angle_from_the_leaving_atom": 118}]}, {"point": "saddle 2", "what": "Between the two ends of its descents, Si2–C6 breaks and H15 moves from O1 to C6.", "unstable_mode_per_cm": "990i", "that_mode_mostly_changes": ["C6–H15", "O1–H15"], "free_energy_at_25_C_kJ_per_mol": {"ωB97M-V": 147.9, "PBE0-D3(BJ)": 145.0, "r²SCAN-D4": 137.1, "LC-ωPBE-D3(BJ)": 154.6, "ωB97M-V in C-PCM": 148.0}, "energy_without_thermal_terms_by_ωB97M-V_kJ_per_mol": 85.9, "centre": "Si2", "centre's_charge": 1.86, "centre's_neighbours": [{"atoms": "Si2–C6", "group": "CH₃, which leaves", "length_ang": 2.553, "bond_order": 0.23, "charge": -1.01}, {"atoms": "Si2–O1", "group": "OH", "length_ang": 1.655, "bond_order": 0.71, "charge": -0.94, "hydrogen_bonds_accepted": 2, "angle_from_the_leaving_atom": 74}, {"atoms": "Si2–O3", "group": "OH", "length_ang": 1.657, "bond_order": 0.73, "charge": -0.9, "hydrogen_bonds_accepted": 0, "angle_from_the_leaving_atom": 85}, {"atoms": "Si2–O4", "group": "O(Si)", "length_ang": 1.685, "bond_order": 0.63, "charge": -1.01, "hydrogen_bonds_accepted": 1, "angle_from_the_leaving_atom": 175}, {"atoms": "Si2–O13", "group": "OH", "length_ang": 1.666, "bond_order": 0.7, "charge": -0.88, "hydrogen_bonds_accepted": 1, "angle_from_the_leaving_atom": 86}], "other_changing_bonds": [{"atoms": "O1–H15", "length_ang": 1.094, "bond_order": 0.54}, {"atoms": "C6–H15", "length_ang": 1.619, "bond_order": 0.26}]}, {"point": "the products' complex", "molecules": "Si₂H₅O₄⁻ + C₂H₉N₂⁺ + CH₄ + 3 H₂O", "free_energy_at_25_C_kJ_per_mol": {"ωB97M-V": -84.2, "PBE0-D3(BJ)": -85.0, "r²SCAN-D4": -94.9, "LC-ωPBE-D3(BJ)": -85.1, "ωB97M-V in C-PCM": -79.8}, "energy_without_thermal_terms_by_ωB97M-V_kJ_per_mol": -141.6, "centre": "Si2", "centre's_charge": 1.87, "centre's_neighbours": [{"atoms": "Si2–C6", "group": "CH₄, which leaves", "length_ang": 4.108, "bond_order": 0, "charge": -0.67}, {"atoms": "Si2–O1", "group": "O", "length_ang": 1.596, "bond_order": 0.9, "charge": -1.05, "hydrogen_bonds_accepted": 3}, {"atoms": "Si2–O3", "group": "OH", "length_ang": 1.661, "bond_order": 0.71, "charge": -0.92, "hydrogen_bonds_accepted": 0}, {"atoms": "Si2–O4", "group": "O(Si)", "length_ang": 1.65, "bond_order": 0.67, "charge": -1.02, "hydrogen_bonds_accepted": 0}, {"atoms": "Si2–O12", "group": "OH", "length_ang": 1.642, "bond_order": 0.75, "charge": -0.97, "hydrogen_bonds_accepted": 0}]}], "barrier": {"at_25_C_kJ_per_mol": {"ωB97M-V": 147.9, "PBE0-D3(BJ)": 147.8, "r²SCAN-D4": 140.4, "LC-ωPBE-D3(BJ)": 154.6, "ωB97M-V in C-PCM": 148.0}, "range_over_the_methods_kJ_per_mol": 14.2, "that_range_as_percent_of_ωB97M-V's_barrier": 10, "by_ωB97M-V_it_runs": "from the separate reactants to saddle 2", "its_parts_by_ωB97M-V_kJ_per_mol": {"energy_in_a_vacuum": 72.8, "the_continuum": 13.1, "zero_point_energy": 5.4, "thermal_enthalpy": -2.3, "minus_T_times_entropy": 58.9}, "the_same_rise_by_the_structures'_B3LYP-D4_kJ_per_mol": 162.8}, "rates": [{"celsius": 25, "barrier_by_ωB97M-V_kJ_per_mol": 147.9, "log10_of_the_rate_per_second_with_1_mol_per_L_of_etchant": {"ωB97M-V": -13.1, "PBE0-D3(BJ)": -13.1, "r²SCAN-D4": -11.8, "LC-ωPBE-D3(BJ)": -14.3, "ωB97M-V in C-PCM": -13.1}, "log10_of_the_dilute_rate_constant_from_the_separate_reactants_by_ωB97M-V_L_per_mol_s": -13.1}, {"celsius": 80, "barrier_by_ωB97M-V_kJ_per_mol": 159.0, "log10_of_the_rate_per_second_with_1_mol_per_L_of_etchant": {"ωB97M-V": -10.6, "PBE0-D3(BJ)": -10.2, "r²SCAN-D4": -9.0, "LC-ωPBE-D3(BJ)": -11.6, "ωB97M-V in C-PCM": -10.7}}], "net_reaction": {"about": "That bond's reaction with the neutral reagent, between separate molecules in the continuum with no explicit water, each at 1 mol/L but for water, which is pure. Against eight measured equilibria, ωB97M-V's net reactions are 28 kJ/mol (109%) too favourable for the four in which HF replaces a borate's OH, and 6 (47%) off on average for the rest.", "smiles": "C[Si](O)(O)O[SiH3] + O >> C + O[Si](O)(O)O[SiH3]", "free_energy_at_25_C_kJ_per_mol": {"ωB97M-V": -99.1, "PBE0-D3(BJ)": -93.6, "r²SCAN-D4": -103.5, "LC-ωPBE-D3(BJ)": -94.5, "CCSD(T)": -100.4, "ωB97M-V in C-PCM": -107.3}, "energy_without_thermal_terms_by_ωB97M-V_kJ_per_mol": -87.7}, "other_saddles_or_held_points": {"about": "These are the structures' own B3LYP-D4 energies, with no thermal terms, above the reactants' complex. None is on the paths above.", "list": [{"between": ["the reactants' complex", "an adduct"], "is_a_saddle": true, "energy_kJ_per_mol": 113.3, "changing_bonds_ang": ["Si–O 2.23"]}, {"between": ["the products' complex", "an adduct"], "is_a_saddle": true, "energy_kJ_per_mol": 186.2, "changing_bonds_ang": ["Si–C 2.71", "C–H 1.90"]}]}, "starts_in_the_search": 8489, "series": ["Si–CH₃, with OH or OSiH₃ on the centre, in which what changes is the number of OSiH₃ groups on the centre", "Si(OSiH₃)(OH)₂–CH₃ with each etchant"], "structures_ang": {"the separate cluster": ["C -0.397 -0.706 -1.971", "Si 0.187 -0.639 -0.228", "O 1.637 -1.423 -0.179", "O -0.876 -1.294 0.856", "O 0.368 0.902 0.288", "Si 0.000 2.008 1.450", "H -0.552 -1.749 -2.290", "H -1.351 -0.166 -2.078", "H 0.341 -0.245 -2.646", "H 2.095 -1.509 0.671", "H -1.137 -2.221 0.750", "H 0.542 1.575 2.761", "H 0.614 3.298 1.059", "H -1.471 2.168 1.558"], "the reactants' complex": ["O -0.010 -1.066 0.586", "Si -1.586 -1.088 0.900", "O -2.461 -0.541 -0.394", "O -1.931 -0.058 2.171", "Si -1.592 1.442 2.735", "C -2.235 -2.750 1.416", "O 1.058 -2.422 -1.380", "N 1.063 1.081 -0.685", "C 0.087 1.927 -1.419", "C -0.336 1.312 -2.746", "N -0.950 -0.015 -2.595", "O 2.793 -0.553 -2.356", "O 2.309 2.051 1.736", "O 1.715 -0.500 2.477", "H 1.812 0.717 -1.305", "H -1.929 -0.303 -1.221", "H -2.854 2.094 3.167", "H -0.680 1.356 3.903", "H -0.952 2.281 1.691", "H -3.320 -2.715 1.609", "H -1.737 -3.101 2.335", "H -2.055 -3.498 0.626", "H 1.438 -3.242 -1.033", "H 0.633 -1.960 -0.588", "H 0.602 0.236 -0.231", "H 1.513 1.600 0.095", "H 0.552 2.905 -1.604", "H -0.778 2.076 -0.757", "H -1.077 1.991 -3.193", "H 0.533 1.288 -3.429", "H -1.469 -0.252 -3.443", "H -0.232 -0.737 -2.502", "H 2.240 -1.302 -2.013", "H 3.685 -0.724 -2.020", "H 2.090 1.160 2.113", "H 1.760 2.677 2.232", "H 1.024 -0.757 1.786", "H 1.278 -0.611 3.333"], "saddle 1": ["O 2.061 0.466 -0.731", "Si 1.828 -1.089 -0.106", "O 3.126 -1.850 0.630", "O 2.149 -1.818 -1.644", "Si 3.508 -2.369 -2.369", "C 0.087 -1.732 0.100", "O 1.542 -0.154 1.714", "N -3.500 1.155 0.917", "C -2.986 1.313 2.287", "C -1.628 0.644 2.459", "N -0.540 1.248 1.667", "O 0.016 -1.320 -3.425", "O 0.064 1.321 -2.512", "O -2.111 2.314 -1.134", "H 2.030 1.177 -0.076", "H 3.225 -1.670 1.575", "H 3.923 -3.693 -1.835", "H 4.647 -1.427 -2.213", "H 3.222 -2.525 -3.818", "H -0.174 -1.916 1.151", "H -0.629 -0.994 -0.297", "H -0.053 -2.663 -0.468", "H 2.278 0.396 2.026", "H 0.586 0.525 1.724", "H -4.419 1.597 0.839", "H -3.649 0.163 0.713", "H -3.673 0.884 3.039", "H -2.899 2.391 2.503", "H -1.698 -0.418 2.178", "H -1.335 0.683 3.519", "H -0.803 1.317 0.679", "H -0.357 2.206 1.981", "H -0.099 -0.372 -3.185", "H 0.747 -1.598 -2.833", "H 0.766 1.064 -1.875", "H -0.694 1.631 -1.963", "H -1.945 3.225 -0.851", "H -2.613 1.886 -0.367"], "intermediate 1": ["O 1.470 0.640 -2.377", "Si 1.686 -0.416 -0.955", "O 0.575 -1.457 -1.696", "O 1.623 -1.518 0.545", "Si 2.608 -2.556 1.312", "C 3.546 -0.637 -1.149", "O -0.943 1.395 -3.244", "N -1.610 1.149 -0.494", "C -2.312 2.152 0.350", "C -1.884 2.081 1.808", "N -2.138 0.764 2.407", "O 1.137 0.849 0.057", "O -2.653 -1.569 -0.461", "O -0.937 -1.629 1.619", "H -2.028 0.199 -0.419", "H 1.169 0.590 0.990", "H 3.755 -1.874 1.976", "H 1.839 -3.267 2.370", "H 3.177 -3.587 0.399", "H 3.775 -1.677 -1.438", "H 3.979 0.021 -1.917", "H 4.072 -0.444 -0.200", "H -0.843 2.263 -3.661", "H -0.019 1.132 -2.959", "H -0.599 1.075 -0.237", "H -1.618 1.395 -1.504", "H -3.394 1.985 0.242", "H -2.077 3.149 -0.046", "H -2.409 2.897 2.337", "H -0.805 2.291 1.882", "H -1.266 -0.721 1.875", "H -1.875 0.785 3.395", "H -0.025 -1.518 1.262", "H -3.141 0.558 2.391", "H -2.250 -1.960 -1.251", "H 0.375 -2.214 -1.129", "H 2.045 1.416 -2.351", "H -2.004 -1.743 0.272"], "saddle 2": ["O 0.663 -0.352 -1.937", "Si -0.861 -0.894 -1.585", "O -2.110 -0.615 -2.637", "O -1.318 0.213 -0.399", "Si -2.769 0.808 0.103", "C 0.022 -2.454 -3.403", "O 1.307 2.298 -1.966", "N -0.140 0.290 3.228", "C 0.923 1.303 3.257", "C 0.887 2.216 2.042", "N 0.987 1.464 0.765", "O 2.548 -0.911 0.110", "O -0.986 -2.264 -0.644", "O 0.545 -1.950 1.719", "H 0.673 -1.171 -2.663", "H -2.087 -1.147 -3.445", "H -3.751 -0.285 0.314", "H -3.321 1.772 -0.880", "H -2.532 1.510 1.387", "H 0.897 -3.120 -3.269", "H 0.041 -2.098 -4.451", "H -0.868 -3.107 -3.320", "H 0.593 2.806 -2.380", "H 1.049 1.349 -2.082", "H -1.056 0.736 3.135", "H -0.159 -0.207 4.120", "H 0.867 1.956 4.147", "H 1.895 0.785 3.297", "H -0.048 2.795 2.006", "H 1.728 2.920 2.085", "H 1.763 0.776 0.755", "H 1.134 2.080 -0.058", "H 1.927 -1.365 0.731", "H 2.000 -0.779 -0.694", "H 0.125 0.930 0.544", "H -0.723 -3.080 -1.093", "H -0.073 -2.084 0.971", "H 0.230 -1.125 2.188"], "the products' complex": ["O 0.853 0.016 -0.840", "Si -0.428 -0.377 -1.707", "O -0.407 0.221 -3.257", "O -0.502 -1.999 -1.999", "Si -0.526 -3.465 -1.264", "C -1.547 3.564 -2.014", "O 2.310 -2.923 1.393", "N -1.398 1.446 1.301", "C -1.247 0.685 2.550", "C -0.565 -0.660 2.350", "N 0.813 -0.526 1.806", "O -1.829 0.079 -0.982", "O 2.889 -1.658 -0.954", "O 1.429 2.478 -0.010", "H -1.619 3.458 -0.922", "H -0.434 1.185 -3.339", "H 0.758 -4.168 -1.500", "H -0.739 -3.317 0.197", "H -1.630 -4.273 -1.838", "H -1.734 4.609 -2.297", "H -0.538 3.271 -2.341", "H -2.289 2.911 -2.494", "H 2.622 -2.525 0.540", "H 1.324 -1.436 1.829", "H -2.090 2.186 1.430", "H -0.523 1.920 1.057", "H -2.248 0.481 2.958", "H -0.696 1.259 3.318", "H -0.500 -1.184 3.313", "H -1.126 -1.293 1.648", "H 1.367 0.151 2.343", "H 0.814 -0.236 0.778", "H -1.722 0.580 -0.102", "H 3.107 -3.028 1.933", "H 3.704 -1.136 -0.943", "H 2.141 -0.984 -0.948", "H 1.002 3.108 -0.607", "H 1.205 1.579 -0.386"]}, "run_times": ["search by a learned potential (OrbMol-v2) plus a model of solvation (38 atoms): 1,337 s on 32 vCPUs (AMD EPYC).", "convergence of saddles, with the descents to their ends, by B3LYP-D4 in C-PCM water, in PySCF, 4 runs (38 atoms): 1,276 to 2,075 s each on 16 vCPUs (AMD EPYC, Intel Xeon).", "relaxation of the lowest candidates by B3LYP-D4 in C-PCM water, in PySCF, 3 runs (38 atoms): 684 to 1,045 s each on 16 vCPUs (AMD EPYC).", "vibrations by B3LYP-D4 in C-PCM water, in PySCF, 5 runs (38 atoms): 1,253 to 2,213 s each on 32 vCPUs (Intel Xeon).", "def2-TZVPD single points in PySCF, in four functionals in SMD water, and in ωB97M-V also in C-PCM and a vacuum, 8 runs (38 atoms): 811 to 1,484 s each on 8 vCPUs (AMD EPYC, Intel Xeon).", "search by a learned potential (OrbMol-v2) plus a model of solvation, 3 runs (12 to 24 atoms): 74 to 1,442 s each on 16 vCPUs (AMD EPYC, Intel Xeon).", "relaxation of the lowest candidates by B3LYP-D4 in C-PCM water, in PySCF, 4 runs (3 to 14 atoms): 17 to 195 s each on 4 vCPUs (AMD EPYC).", "vibrations by B3LYP-D4 in C-PCM water, in PySCF, 4 runs (3 to 14 atoms): 7 to 393 s each on 4 vCPUs (AMD EPYC).", "relaxation of the lowest candidates by B3LYP-D4 in C-PCM water, in PySCF (24 atoms): 288 s on 8 vCPUs (Intel Xeon).", "vibrations by B3LYP-D4 in C-PCM water, in PySCF (24 atoms): 399 s on 16 vCPUs (AMD EPYC).", "search by a learned potential (OrbMol-v2) plus a model of solvation, 2 runs (3 to 5 atoms): 10 to 12 s each on 4 vCPUs (AMD EPYC).", "def2-TZVPD single points in PySCF, in four functionals in SMD water, and in ωB97M-V also in C-PCM and a vacuum, 5 runs (3 to 24 atoms): 18 to 461 s each on 4 vCPUs (AMD EPYC)."]}